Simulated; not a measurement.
{"formula": "PdVS2", "space_group": "R-3m", "property": "Bader charges", "method": {"name": "r²SCAN, with Bader's analysis of the density", "program": "our DFT code", "known_error": "In our tests on over 100 crystals, our DFT code's and VASP's mean charges of an element differed by 0.01 e in the median, and by about 0.3 e at most, in perchlorates, where our DFT code's match a calculation with all the electrons."}, "notes": ["A Bader charge is not an oxidation state: in a salt it's usually smaller, and in an alloy it also counts how the atoms share the space.", "Our own script averages the atoms' charges, and gives any maximum of the density on a bond between two like atoms of a non-metal or metalloid to those atoms.", "Electrons between the atoms, as in an electride, count as an atom's unless the density has a maximum there.", "The remaining notes are on the crystal's structure and ground state.", "A non-collinear magnetic order, of which none was calculated, may be lower.", "Without a U, r²SCAN can turn an insulating sulfide or selenide with moments into a metal, as r²SCAN did GaV₄S₈ in our tests, though most such metals had no gap in HSE06 either.", "r²SCAN can give a metal moments that are too large, or that the real one lacks, and can choose the wrong order."], "caution": "The crystal's structure or ground state is in some doubt; see the notes after the results.", "values": {"mean_charges_e": {"Pd": 0.16, "V": 1.48, "S": -0.82}, "mean_basin_volumes_Å3": {"Pd": 20.1, "V": 8.6, "S": 18.5}}, "structure": {"cell": {"a": 3.187, "c": 22.424}, "sites": [["Pd", "3a", 0, 0, 0], ["V", "3b", 0, 0, 0.5], ["S", "6c", 0, 0, 0.1019]], "relaxed_in": "r²SCAN", "starting_structure": "a calculated one from the Alexandria database"}, "ground_state": {"method": "r²SCAN", "program": "our DFT code", "energy_above_hull_meV_per_atom": 137, "magnetic_order": "antiferromagnetic"}, "notes_on_the_results": {"notes": ["The remaining notes are on the crystal's structure and ground state.", "Another structure of this formula, one from OQMD in space group P6_3/mmc, lies 45 meV per atom below the crystal.", "In its magnetic order, a distortion strains the crystal by up to 0.4%, which is averaged out in the structure that is given."]}, "run_times": {"this_property": ["Our DFT code, r²SCAN single point with Bader charges (8 atoms, 1,944 k-points, spin-polarised): 73 s on 16 vCPUs (AMD EPYC)."]}}